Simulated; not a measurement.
{"formula": "Ca2La3N4", "space_group": "C2/m", "property": "electric field gradients and quadrupole couplings", "method": {"name": "r²SCAN", "program": "dft", "known_error": "In our tests on 74 crystals, none a known magnet or with a U, 83 quadrupole couplings lay typically 10% from the measured ones, but small ones can be far off, and in four salts with nearly degenerate d orbitals Fe's Mössbauer splittings were mostly 1.6 to 3 times too large."}, "notes": ["The gradients are for atoms at rest. Vzz is the tensor's principal value of largest size. A coupling is the size of eQVzz/h, for the isotope's tabulated quadrupole moment Q (Stone, IAEA, INDC(NDS)-0833, 2021). A site's number counts its element's sites in the structure's order.", "The gradients are those of the magnetic state, whose order, uneven filling of the orbitals or slight distortion can give a site a gradient or an asymmetry that the structure's symmetry forbids. Where it makes a site's atoms differ, the largest is given. An NQR line leaves out the hyperfine field of that order, which would split it.", "The remaining notes are on the crystal's structure and ground state.", "r²SCAN can give a metal moments that are too large, or that the real one lacks, and can choose the wrong order."], "caution": "Some of these results are doubtful; see the notes after them.", "structure": {"cell": {"a": 12.448, "b": 3.724, "c": 9.121, "beta": 122.18}, "sites": [["Ca", "4i", 0.3792, 0, 0.6133], ["La", "2a", 0, 0, 0], ["La", "4i", 0.1988, 0, 0.8005], ["N", "4i", 0.206, 0, 0.3006], ["N", "4i", 0.3916, 0, 0.0872]], "relaxed_in": "r²SCAN", "starting_structure": "a calculated one from the Alexandria database"}, "values": {"sites": {"Ca": {"Vzz_1e21_V_per_m2": -2.65, "asymmetry": 0.57, "isotope": "43Ca", "quadrupole_coupling_size_MHz": 2.61, "highest_NQR_line_MHz": 0.541}, "La1": {"Vzz_1e21_V_per_m2": -8.14, "asymmetry": 0.14, "isotope": "139La", "quadrupole_coupling_size_MHz": 40.5, "highest_NQR_line_MHz": 8.67}, "La2": {"Vzz_1e21_V_per_m2": 17.1, "asymmetry": 0.02, "isotope": "139La", "quadrupole_coupling_size_MHz": 85.2, "highest_NQR_line_MHz": 18.3}, "N1": {"Vzz_1e21_V_per_m2": 0.64, "asymmetry": 0.11, "Vzz_axis": "along a", "isotope": "14N", "quadrupole_coupling_size_MHz": 0.314, "highest_NQR_line_MHz": 0.245}, "N2": {"Vzz_1e21_V_per_m2": 0.92, "asymmetry": 0.14, "Vzz_axis": "along its bonds to Ca and La", "isotope": "14N", "quadrupole_coupling_size_MHz": 0.455, "highest_NQR_line_MHz": 0.357}}}, "ground_state": {"method": "r²SCAN", "program": "dft", "energy_above_hull_meV_per_atom": 25, "magnetic_order": "ferromagnetic", "kind_of_order_is_decided_in_this_method": false}, "notes_on_the_results": {"notes": ["By Löwdin's projections, N1's p orbital along the axis of Vzz holds 1.41 electrons, and the two across it 1.42 each on average; N2's p orbital along the axis of Vzz holds 1.37 electrons, and the two across it 1.39 each on average. These counts move charge from anions to cations, so they compare only between sites with like neighbours, and to about 0.03 electron. In our tests an imbalance of under 0.2 electron followed the gradient poorly.", "At Ca, La1 and La2, a coarser mesh of k-points may change the gradient by up to a quarter, or by 0.04 × 10²¹ V/m² where it is small.", "The remaining notes are on the crystal's structure and ground state.", "The magnetic order is undecided, since a rougher run with opposed spins, which are slight within the atomic spheres, ended near or below parallel spins and wasn't followed up.", "The ground state's bands, in r²SCAN, touch or overlap only slightly, and that functional can close a real gap."]}, "run_times": {"this_property": ["r²SCAN single point with electric field gradients, 2 runs (9 atoms, spin-polarised): 49 s (1,080 k-points) and 1.8 min (2,400 k-points) on 16 vCPUs (AMD EPYC).", "r²SCAN single point (9 atoms, 525 k-points, spin-polarised): 51 s on 16 vCPUs (AMD EPYC).", "Together these used 56 vCPU-minutes."]}}